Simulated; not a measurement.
{"material": "amorphous Si₈₄B₁₆ oxynitride with 83% N", "family": "silicate glasses and oxynitrides", "design": {"base": "Si", "second": "B", "second_percent": 16, "third": null, "third_percent": 0, "fourth": null, "fourth_percent": 0, "nitrogen": 83}, "nominal_atomic_percent": {"B": 6.79, "N": 47.78, "O": 9.79, "Si": 35.64}, "method": "One cell of this glass, which learned potentials quenched from the melt and DFT then relaxed. One cell's values scatter about the glass's. Springs kept the hot anions from pairing. So fast a quench leaves more disorder than a real glass has, and the composition may really crystallise or unmix. VASP then calculated the cells in r²SCAN+rVV10 at one k-point, without spin. A cell counts as relaxed if no force is over 0.15 eV/Å. A learned potential proposes how the ions follow a strain or a field, and directions in which it slides are pinned. That can leave one cell's modulus a fifth too high. The moduli are Voigt's averages, an upper bound. Neighbours are counted within 1.32 times the cation's usual distance to its three nearest anions, and their means are over the cations. The mean bond length averages each kind of bond's median. The formation energy is from the elements' crystals and molecules, whose runs had their own cutoff and k-meshes, with no correction. The electrons' responses are plain r²SCAN's. The spectrum is of independent electrons on a finer mesh, with the empty bands raised by HSE06's shift. Tauc's line is fitted where α is 30,000 to 200,000 per cm, and no gap is given where it ends well below the cells' lowest transitions. The index is at 633 nm, from ε∞ in a finite field, with that spectrum's dispersion.", "check_against_measurements": {"summary": "Against measurements on dense films and bulk glasses of oxides and oxynitrides, this method's mean error, and its root-mean-square error in a change, were: density 1% low and 5% (45 cases); Young's modulus 18% low and 21% (29 cases); index 1% high and 3% (34 cases); dielectric constant κ 3% low and 37% (76 cases); Tauc gap 13% low and 23% (31 cases, and 1 with no value). Over amorphous materials of all sorts, they were 1% high and 2% for 50 bond lengths, and 1% high and 13% for 53 coordination numbers. No formation energy or thermal conductivity was compared.", "properties": {"density": {"bar": "met", "least_change_taken_as_resolved": "12%"}, "Young's modulus": {"bar": "missed, with an error in a change of 21% (23% among films), against a bar of 11% and 64% for predicting no change", "least_change_taken_as_resolved": "26%"}, "refractive index": {"bar": "missed, with an error in a change of 4.1% among films, against a bar of 3.5% and 19% for predicting no change", "least_change_taken_as_resolved": "7%"}, "dielectric constant κ": {"bar": "missed, with an error in a change of 37% (45% among films), against a bar of 15% and 90% for predicting no change", "least_change_taken_as_resolved": "45%"}, "Tauc gap": {"bar": "missed, with an error in a change of 23%, against a bar of 9% and 39% for predicting no change", "least_change_taken_as_resolved": "26%"}, "mean bond length": {"bar": "missed, with an error in a change of 2.7% among films, against a bar of 2% and 22% for predicting no change", "least_change_taken_as_resolved": "4%"}, "mean coordination number": {"bar": "missed, with an error in a change of 13% (15% among films), against a bar of 10% and 69% for predicting no change", "least_change_taken_as_resolved": "17%"}}}, "caution": "Some of these results are doubtful; see the notes after them.", "atoms_in_the_cell": {"B": 7, "N": 47, "O": 10, "Si": 35}, "density_g_per_cm3": 3.005, "youngs_modulus_gpa": 240.649, "mean_coordination": 3.833, "mean_bond_length_angstrom": 1.691, "formation_energy_ev_per_atom": -1.33, "bulk_modulus_gpa": 159.508, "shear_modulus_gpa": 96.371, "failures": [], "structure_from_the_learned_potential": {"cubic_cell_side_angstrom": 10.118, "positions_angstrom": {"B": [[3.486, 0.508, 7.594], [0.172, 3.134, 5.572], [3.937, 0.972, 1.955], [3.847, 7.657, 8.849], [2.013, 1.203, 0.156], [7.356, 0.647, 3.879], [0.298, 5.363, 9.518]], "N": [[4.239, 6.385, 9.287], [6.994, 0.06, 5.18], [4.416, 1.677, 3.1], [8.953, 0.935, 7.326], [8.013, 3.832, 6.661], [4.742, 9.974, 1.378], [3.929, 1.099, 8.934], [2.262, 3.805, 3.34], [6.396, 5.44, 0.58], [2.595, 7.792, 8.211], [1.642, 4.98, 9.011], [2.184, 0.717, 4.419], [3.065, 5.737, 1.519], [9.228, 4.201, 2.965], [8.581, 2.684, 9.24], [0.371, 9.806, 2.66], [5.152, 4.105, 2.632], [0.75, 6.115, 2.838], [9.952, 4.556, 0.521], [5.895, 7.615, 5.606], [6.6, 0.467, 9.485], [3.22, 3.327, 7.707], [8.58, 6.686, 6.293], [0.163, 8.701, 8.05], [0.03, 4.537, 5.214], [9.271, 1.829, 1.604], [1.727, 9.895, 0.02], [2.085, 0.352, 7.148], [6.711, 7.781, 9.992], [4.325, 10.112, 6.451], [1.243, 2.306, 9.646], [8.854, 9.223, 0.281], [7.268, 2.097, 3.622], [6.025, 3.031, 8.487], [6.536, 5.923, 7.844], [0.471, 2.946, 7.039], [2.841, 8.367, 2.322], [9.893, 9.624, 5.55], [1.006, 7.539, 0.54], [8.567, 6.812, 1.623], [6.343, 2.606, 1.044], [4.068, 3.795, 0.052], [2.553, 1.233, 1.596], [9.519, 6.428, 9.022], [5.854, 7.416, 2.663], [9.972, 2.113, 4.472], [7.523, 8.755, 7.536]], "O": [[3.486, 2.964, 5.268], [7.897, 9.975, 2.887], [3.221, 5.67, 6.381], [4.664, 9.293, 4.036], [0.896, 6.512, 6.642], [4.631, 8.767, 8.97], [7.151, 5.51, 4.521], [5.368, 4.232, 6.22], [4.26, 5.913, 4.076], [2.579, 8.203, 5.532]], "Si": [[1.862, 9.715, 1.761], [5.505, 9.313, 5.437], [1.427, 8.518, 9.209], [3.653, 4.872, 2.916], [2.969, 2.248, 3.912], [9.848, 2.825, 0.292], [6.88, 6.909, 1.379], [7.007, 2.143, 9.648], [0.751, 4.617, 3.662], [0.381, 0.031, 7.136], [2.808, 9.818, 5.661], [9.411, 7.544, 0.314], [8.956, 2.631, 7.554], [4.346, 2.78, 8.823], [9.084, 0.08, 1.721], [4.572, 8.646, 2.532], [5.952, 6.361, 9.346], [8.518, 5.134, 5.536], [2.392, 7.029, 6.672], [1.618, 3.369, 8.28], [5.863, 2.538, 2.743], [6.51, 4.244, 7.357], [9.78, 7.125, 7.456], [5.499, 4.092, 0.964], [7.051, 7.223, 6.827], [9.506, 5.44, 1.904], [3.118, 5.216, 9.975], [0.473, 0.44, 4.269], [3.769, 4.142, 6.322], [7.493, 9.155, 9.278], [8.231, 9.887, 6.316], [1.921, 6.958, 1.896], [5.82, 6.51, 4.235], [8.879, 2.596, 3.136], [4.971, 10.112, 9.798]]}}, "structure_relaxed_by_dft": {"cubic_cell_side_angstrom": 10.122, "positions_angstrom": {"B": [[3.491, 0.52, 7.598], [0.178, 3.129, 5.577], [3.938, 0.971, 1.958], [3.852, 7.651, 8.843], [1.975, 1.21, 0.192], [7.352, 0.652, 3.887], [0.305, 5.364, 9.527]], "N": [[4.243, 6.382, 9.287], [6.999, 0.055, 5.183], [4.416, 1.676, 3.097], [8.956, 0.931, 7.332], [8.018, 3.835, 6.668], [4.738, 9.983, 1.373], [3.953, 1.102, 8.924], [2.262, 3.811, 3.332], [6.402, 5.443, 0.587], [2.6, 7.792, 8.208], [1.645, 4.98, 9.029], [2.186, 0.711, 4.415], [3.071, 5.743, 1.52], [9.233, 4.201, 2.97], [8.58, 2.687, 9.247], [0.367, 9.804, 2.658], [5.151, 4.102, 2.639], [0.75, 6.114, 2.835], [9.944, 4.56, 0.515], [5.897, 7.621, 5.606], [6.604, 0.467, 9.487], [3.219, 3.324, 7.704], [8.583, 6.691, 6.299], [0.166, 8.71, 8.055], [0.036, 4.533, 5.22], [9.269, 1.827, 1.601], [1.74, 9.905, 0.024], [2.086, 0.362, 7.149], [6.722, 7.779, 9.994], [4.327, 0.002, 6.45], [1.231, 2.307, 9.657], [8.852, 9.228, 0.288], [7.273, 2.102, 3.632], [6.03, 3.033, 8.491], [6.542, 5.92, 7.848], [0.464, 2.952, 7.05], [2.853, 8.366, 2.327], [9.896, 9.633, 5.552], [1.01, 7.554, 0.549], [8.577, 6.817, 1.624], [6.347, 2.601, 1.052], [4.08, 3.8, 0.048], [2.54, 1.239, 1.626], [9.542, 6.438, 9.027], [5.863, 7.423, 2.663], [9.984, 2.11, 4.47], [7.521, 8.759, 7.539]], "O": [[3.476, 2.967, 5.256], [7.908, 9.992, 2.895], [3.214, 5.666, 6.371], [4.676, 9.306, 4.033], [0.891, 6.534, 6.63], [4.639, 8.762, 8.972], [7.161, 5.521, 4.525], [5.364, 4.229, 6.225], [4.262, 5.926, 4.074], [2.587, 8.205, 5.531]], "Si": [[1.862, 9.705, 1.771], [5.505, 9.325, 5.444], [1.435, 8.531, 9.209], [3.654, 4.877, 2.919], [2.959, 2.244, 3.895], [9.844, 2.828, 0.296], [6.894, 6.914, 1.378], [7.006, 2.144, 9.657], [0.755, 4.622, 3.668], [0.388, 0.031, 7.138], [2.814, 9.826, 5.664], [9.415, 7.554, 0.31], [8.955, 2.622, 7.561], [4.347, 2.782, 8.823], [9.088, 0.079, 1.722], [4.581, 8.657, 2.534], [5.954, 6.356, 9.351], [8.535, 5.138, 5.548], [2.393, 7.029, 6.67], [1.617, 3.371, 8.287], [5.865, 2.535, 2.753], [6.51, 4.239, 7.36], [9.785, 7.135, 7.462], [5.505, 4.091, 0.971], [7.051, 7.225, 6.829], [9.506, 5.44, 1.908], [3.123, 5.217, 9.981], [0.474, 0.43, 4.265], [3.763, 4.136, 6.317], [7.494, 9.161, 9.279], [8.235, 9.887, 6.316], [1.924, 6.963, 1.903], [5.826, 6.518, 4.235], [8.885, 2.594, 3.14], [4.971, 10.112, 9.794]]}}, "notes_on_the_results": {"known_limit": "Over the 6 cells of amorphous Si₈₄B₁₆ oxynitride with 83% N, 3 of the 40 B atoms have only two neighbours. The learned potential's fast quench often leaves such atoms, so boron's coordination here, and the properties that depend on it, needn't be a real glass's."}, "run_times": ["melt and quench on the learned potential PET-MAD-S 1.6 (with VASP's single points, to correct its pressure), 6 runs (97 to 101 atoms): 5,045 to 7,434 s each on 4 vCPUs (AMD EPYC, Intel Xeon).", "r²SCAN+rVV10 relaxation in VASP, 6 runs (97 to 101 atoms): 159 to 743 s each on 16 vCPUs (AMD EPYC, Intel Xeon).", "r²SCAN response to a field in VASP, 4 runs (97 to 101 atoms): 464 to 848 s each on 16 vCPUs (AMD EPYC, Intel Xeon).", "r²SCAN+rVV10 force constants in VASP, 4 runs (97 to 101 atoms): 328 to 3,524 s each on 16 vCPUs (AMD EPYC, Intel Xeon).", "r²SCAN+rVV10 elastic constants in VASP, 6 runs (97 to 101 atoms): 611 to 1,071 s each on 16 vCPUs (AMD EPYC).", "HSE06 levels in VASP, 4 runs (97 to 101 atoms): 94 to 154 s each on 16 vCPUs (AMD EPYC).", "r²SCAN optical spectrum in VASP, 4 runs (97 to 101 atoms): 221 to 496 s each on 16 vCPUs (AMD EPYC, Intel Xeon)."]}